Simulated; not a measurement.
{"formula": "ZrTiCo2Sb2", "space_group": "Pm", "property": "refractive index and optical absorption", "method": {"name": "r²SCAN by independent particles, moved to HSE06's gap, without excitons, local fields, phonons or spin–orbit coupling", "program": "dft", "known_error": "In our tests on 54 crystals with direct gaps over 1.2 eV, it missed the refractive index measured below the gap by 3% on average, while Abbe numbers were about a quarter too high, and absorption near the edge was often only half the measured."}, "notes": ["If p, d or f levels of Sb form a band edge, spin–orbit coupling mixes them, which can brighten a weak or forbidden transition, though not one that parity forbids.", "The onsets share the error of HSE06's gap. In our tests on eight compounds of Cr, Fe, Co or Ni without moments, HSE06's gap was always wider than the measured one, by 0.5 to 2.3 eV, about as much as it lay above plain r²SCAN's.", "Coordinates of k are in the reciprocal axes of the conventional cell.", "The remaining notes are on the crystal's structure and ground state.", "r²SCAN puts the magnetic metals Cr, Fe and Co too low in energy beside many of their compounds, so one that has been made can seem unstable, most of all where that element is among its competing phases."], "caution": "The crystal's structure or ground state is in some doubt; see the notes after the results.", "structure": {"cell": {"a": 8.437, "b": 4.217, "c": 12.649, "beta": 109.44}, "sites": [["Zr", "1a", 0, 0, 0], ["Zr", "1a", 0.2504, 0, 0.5011], ["Zr", "1a", 0.501, 0, 0.0018], ["Zr", "1b", 0.3755, 0.5, 0.2513], ["Ti", "1a", 0.7531, 0, 0.5036], ["Ti", "1b", 0.1244, 0.5, 0.75], ["Ti", "1b", 0.6268, 0.5, 0.7515], ["Ti", "1b", 0.8774, 0.5, 0.2538], ["Co", "1a", 0.06, 0, 0.6284], ["Co", "1a", 0.3136, 0, 0.1259], ["Co", "1a", 0.569, 0, 0.628], ["Co", "1a", 0.8143, 0, 0.1306], ["Co", "1b", 0.1811, 0.5, 0.3751], ["Co", "1b", 0.4369, 0.5, 0.8709], ["Co", "1b", 0.695, 0.5, 0.3806], ["Co", "1b", 0.9343, 0.5, 0.8706], ["Sb", "1a", 0.12, 0, 0.2513], ["Sb", "1a", 0.3756, 0, 0.75], ["Sb", "1a", 0.6344, 0, 0.2569], ["Sb", "1a", 0.8742, 0, 0.7485], ["Sb", "1b", 0.2483, 0.5, 0.9961], ["Sb", "1b", 0.5089, 0.5, 0.505], ["Sb", "1b", 0.7507, 0.5, 0.0016], ["Sb", "1b", 0.9969, 0.5, 0.5039]], "relaxed_in": "r²SCAN", "starting_structure": "a calculated one from the Open Quantum Materials Database"}, "values": {"refractive_index_at_long_wavelengths": 4.14, "electronic_permittivity": 17.1, "refractive_index_at_589_nm": 6.23, "refractive_index_at_589_nm_by_polarisation": {"perpendicular to the ab plane": 6.15, "along a": 6.26, "along b": 6.27}, "birefringence_at_long_wavelengths": 0.01, "birefringence_at_589_nm": 0.117, "abbe_number": null, "onset_of_direct_absorption_at_1_per_μm_eV": 2.01, "onset_above_band_gap_eV": 0.56, "onset_of_direct_absorption_at_10_per_μm_eV": 2.18, "direct_absorption_at_589_nm_per_μm": 2.8, "efficiency_of_an_ideal_solar_cell_0.5_μm_thick_by_direct_absorption_percent": 17.4}, "ground_state": {"method": "r²SCAN", "program": "dft", "energy_above_hull_meV_per_atom": 14, "magnetic_order": "none"}, "notes_on_the_results": {"notes": ["Every transition is moved up by 0.22 eV, which makes the least direct gap 1.45 eV, as in HSE06. That is also its band gap.", "The transition across r²SCAN's least direct gap, at a point near k = (0, 0, 0.34), is forbidden or nearly so: its Kane energy 2|p|²/m is under 0.01 eV. The first transition at that point whose mean Kane energy is 1 eV or more lies 0.90 eV higher.", "Direct absorption that is under 1 per μm, but can still matter in a thick piece, begins at the least direct gap of 1.45 eV.", "The polarisations' onsets lie close together: their spread, from where one reaches 1 per μm to where all do, is 0.04 eV.", "Up to 8 eV, the mean ε₂, smoothed by 0.1 eV, has a peak of 36 at 2.4 eV.", "Light of 589 nm lies above the direct gap, so the index there is the real part of a complex one, which we haven't tested and which can change fast with the wavelength. The mean index doesn't rise from 656 nm to 486, where it is 5.32 and 5.12, so it has no Abbe number.", "Sunlight (AM1.5G) offers 30.9 mA/cm² above the band gap of 1.45 eV, of which a film 500 nm thick on a mirror, with no reflection at its front, absorbs 16.6. With only the radiative loss of a perfect absorber with that gap, a film's efficiency would be 17.4%.", "The remaining notes are on the crystal's structure and ground state.", "Without spin–orbit coupling, a narrow gap in r²SCAN of a compound of Sb, Te, Hg or Tl can be too wide as well as too narrow."]}, "run_times": {"this_property": ["HSE06 single point with band energies (24 atoms, 50 k-points, bands at 9 k-points): 77 s on 32 vCPUs (AMD EPYC).", "r²SCAN single point with independent-particle optics (24 atoms, 48 k-points, 24-point k-mesh for the optics, 341 bands, k·p interpolation between the k-points): 8.3 min on 4 vCPUs (AMD EPYC).", "r²SCAN single point with independent-particle optics (24 atoms, 48 k-points, 1 k-point for the optics, 113 empty bands): 5.0 min on 4 vCPUs (AMD EPYC).", "Together these used 94 vCPU-minutes."]}}